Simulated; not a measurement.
{"material": "amorphous Zr₇₀Pb₃₀ oxide", "nominal_atomic_percent": {"O": 62.96, "Pb": 11.11, "Zr": 25.93}, "how_its_cells_were_made": "The learned potential PET-MAD-S 1.6 cooled 6 melts of about 100 atoms (starting temperature 4100 to 4300 K) at 91 to 95 K/ps, with its pressure corrected to DFT's, to 45% of their starting temperature, and then to 300 K in a few ps. VASP, in r²SCAN+rVV10 without spin, then relaxed each glass's atoms and volume at 0 K. Springs kept the hot anions from pairing. So fast a quench leaves more disorder than a real glass has, and the composition may really crystallise or unmix.", "cell": "Number 1 of 6. One cell's values scatter about the glass's.", "atoms_in_the_cell": {"O": 63, "Pb": 11, "Zr": 26}, "structure": {"method": "A learned potential's quench, last relaxed in r²SCAN+rVV10 by our DFT code.", "cubic_cell_side_angstrom": 11.287, "positions_angstrom": {"O": [[9.23, 2.4, 7.03], [3.95, 11.08, 2.45], [1.22, 7.93, 4.68], [6.65, 3.13, 7.5], [9.52, 8.41, 2.45], [0.13, 5.96, 2.35], [9.03, 5.9, 0.87], [10.87, 0.74, 0.23], [4.4, 6.19, 5.69], [7.26, 5.18, 5.89], [6.37, 4.41, 1.61], [7.15, 7.76, 5.73], [5.73, 1.62, 2.18], [1.18, 7.18, 10.92], [4.39, 0.38, 5.04], [5.75, 9.08, 8.19], [3.68, 3.12, 5.15], [11.27, 11.0, 3.11], [3.58, 1.31, 7.78], [2.27, 5.37, 9.38], [8.25, 5.23, 8.31], [10.26, 9.08, 11.16], [8.21, 4.27, 3.53], [4.22, 4.03, 7.6], [0.16, 1.89, 8.65], [6.38, 9.65, 3.74], [3.86, 3.53, 2.28], [6.91, 6.92, 2.74], [6.21, 2.45, 4.9], [3.7, 8.14, 3.19], [3.47, 8.11, 9.98], [5.53, 6.56, 8.38], [9.03, 8.2, 7.61], [9.47, 6.88, 4.64], [10.12, 6.8, 10.03], [9.24, 3.07, 10.86], [2.44, 10.17, 7.84], [4.53, 10.64, 9.93], [3.98, 9.05, 6.04], [0.58, 8.41, 8.34], [2.06, 1.89, 3.05], [0.85, 8.46, 2.12], [5.12, 6.89, 0.18], [9.16, 9.71, 4.74], [1.34, 3.64, 6.8], [10.67, 5.87, 7.34], [8.36, 10.42, 9.82], [2.02, 6.61, 7.06], [9.87, 4.39, 5.56], [7.03, 4.78, 10.48], [2.67, 5.74, 1.49], [7.42, 7.65, 10.49], [6.28, 1.68, 10.97], [10.95, 4.39, 9.39], [6.04, 0.56, 7.35], [11.09, 3.45, 3.11], [1.17, 3.34, 0.49], [0.34, 9.9, 5.86], [5.96, 9.68, 0.57], [3.67, 1.65, 0.25], [8.73, 1.72, 4.26], [2.09, 5.2, 4.12], [4.47, 4.39, 10.37]], "Pb": [[1.57, 0.21, 1.52], [1.65, 9.48, 10.06], [1.5, 0.93, 7.0], [5.78, 5.11, 3.91], [9.69, 10.26, 6.85], [8.02, 2.52, 2.08], [7.16, 0.18, 5.11], [7.68, 1.3, 9.06], [2.79, 3.12, 9.37], [9.12, 10.74, 0.79], [10.99, 1.61, 4.39]], "Zr": [[4.46, 10.66, 7.92], [4.1, 1.8, 3.49], [0.63, 6.41, 8.85], [4.95, 2.32, 6.61], [5.1, 0.21, 0.56], [8.95, 8.53, 9.61], [5.47, 8.61, 10.25], [1.76, 3.91, 2.32], [8.81, 6.38, 6.56], [2.07, 7.03, 3.03], [6.07, 4.73, 8.67], [4.43, 9.8, 3.95], [3.19, 6.28, 10.9], [6.92, 6.22, 0.85], [10.75, 3.7, 7.42], [1.78, 8.57, 6.61], [9.05, 5.0, 10.19], [10.74, 7.33, 0.88], [2.84, 4.9, 6.04], [7.94, 8.25, 3.84], [8.02, 3.28, 5.65], [5.41, 7.6, 6.68], [10.0, 5.1, 3.62], [11.01, 9.18, 3.82], [5.07, 3.18, 0.62], [11.1, 2.46, 10.57]]}}, "density": {"method": "The volume that VASP's r²SCAN+rVV10 gave after the learned potential's quench.", "known_error": "It was 4% from the measured density (root mean square) in 45 oxide glasses and dense films.", "g_per_cm3": 6.54}, "thermal_conductivity": {"method": "Calculated by the harmonic theory of Allen and Feldman, in r²SCAN+rVV10 without spin, by our plane-wave PAW DFT code. That relaxed the cell's atoms again at its volume, to 0.003 eV/Å, and found its force constants by perturbation theory, at 500 eV and Γ. They were interpolated to 4×4×4 wavevectors, with the long-ranged forces of the Born charges. A mode's diffusivity sums its couplings to the others by the heat flux, and we gave that sum's delta function a Gaussian's standard deviation of 0.99 meV, which is four spacings of the lower half of the modes. The modes have Bose–Einstein statistics, and the structure is frozen at every temperature. Anharmonicity, the long free paths of sound waves, any electrons' heat and a film's interfaces are left out.", "known_error": "It usually reads low, and it failed its check on films. For about 55 bulk oxide glasses at room temperature, it gave a median 0.8 of the measured value, and 0.65 to 1.1 for eight in ten. About a quarter of those were measured as diffusivities, which we multiplied by our own heat capacities. For 19 oxide and nitride films the median was 0.8 too, but that range was 0.5 to 1.6, and it predicted the changes between one laboratory's films no better than assuming none. In–Zn and In–Ga–Zn oxides read 0.45 to 0.75, and no oxide of Hf or Zr could be checked. Other temperatures are nearly unchecked, and the cold values can be much lower still, as Si₃N₄'s was at 100 K.", "at_300_k_w_per_m_k": 0.734, "along_x_y_and_z_at_300_k_w_per_m_k": [0.725, 0.721, 0.757], "by_temperature_w_per_m_k": {"100 K": 0.363, "150 K": 0.511, "200 K": 0.615, "250 K": 0.686, "300 K": 0.734, "400 K": 0.793, "500 K": 0.824, "600 K": 0.843}}, "dielectric_response": {"method": "Perturbation theory in r²SCAN+rVV10 by our DFT code, on a shifted 2×2×2 mesh, with the ions' part from the harmonic modes at Γ. One soft mode can dominate that part in a cell.", "known_error": "These weren't themselves checked against measurements. In 356 oxide cells both constants were a median 2% above those of a method in VASP, whose static constant erred by about 25% against measured oxides. That one was 1.6 to 1.8 times too high for five of nine films with much La or Zr, and only 0.4 to 0.6 of the four highest measured constants, those of Nb₂O₅, SrTa₂O₆, LaLuO₃ and a bismuth borate.", "electronic_dielectric_constant": 4.91, "static_dielectric_constant": 24.5, "mean_born_charges_e": {"O": -2.67, "Pb": 3.17, "Zr": 5.13}}, "run_times": ["r²SCAN+rVV10 relaxation, perturbation theory with a field and Allen–Feldman sums in our DFT code (100 atoms): 784 s on 16 vCPUs (AMD EPYC)."]}